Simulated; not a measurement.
{"formula": "BaB5O7F3", "space_group": "Cmc2_1", "property": "electronic permittivity and Born charges", "method": {"name": "HSE06 perturbation theory, with the ions held, on the structure from r²SCAN", "program": "dft", "known_error": "In our tests of HSE06 on 19 crystals without moments, the electronic permittivity was typically 2% from the measured one, and at worst 35% too low."}, "notes": ["The indices and the reflectance, at normal incidence, hold well below the gap and above the vibrations, and the polarisability is by Clausius and Mossotti's relation. A single permittivity is a mean over directions, and the single index and the reflectance follow from the mean electronic permittivity. The principal indices are listed lowest first, and the birefringence is their spread.", "Tensors have x along a and y in the plane of a and b, and a Born tensor is that of the atom at its site's listed position, with a row for each direction of the field. An element's sites are numbered in the structure's order.", "The structure's stability wasn't tested in HSE06.", "The remaining notes are on the crystal's structure and ground state.", "The gap in r²SCAN is typically 20 to 30% too narrow, by our tests."], "structure": {"cell": {"a": 10.194, "b": 9.026, "c": 8.27}, "sites": [["Ba", "4a", 0, 0.2527, 0], ["B", "4a", 0, 0.327, 0.3905], ["B", "8b", 0.1356, 0.1524, 0.5814], ["B", "8b", 0.2294, 0.2633, 0.3262], ["O", "4a", 0, 0.1995, 0.5112], ["O", "8b", 0.1129, 0.3245, 0.2845], ["O", "8b", 0.1579, 0.2224, 0.7368], ["O", "8b", 0.2388, 0.1867, 0.4683], ["F", "4a", 0, 0.4579, 0.4841], ["F", "8b", 0.1301, -0.0032, 0.6017]], "relaxed_in": "r²SCAN", "starting_structure": "a guess, made by putting other elements into another crystal's structure, and relaxing or resizing it with learned potentials"}, "values": {"electronic_permittivity": 2.28, "refractive_index": 1.51, "principal_refractive_indices": [1.443, 1.531, 1.553], "birefringence": 0.109, "reflectance_below_the_gap": 0.041, "electronic_polarisability_Å3_per_formula_unit": 13.6, "electronic_permittivity_tensor": [[2.41, 0, 0], [0, 2.08, 0], [0, 0, 2.35]], "born_charges_e": [{"site": "Ba", "mean": 2.67, "tensor": [[2.88, 0, 0], [0, 2.43, -0.08], [0, 0.05, 2.71]]}, {"site": "B1", "mean": 2.39, "tensor": [[2.56, 0, 0], [0, 2.27, 0.25], [0, -0.15, 2.35]]}, {"site": "B2", "mean": 2.56, "tensor": [[2.56, 0.15, 0.31], [0.1, 2.27, -0.12], [0.01, 0.12, 2.85]]}, {"site": "B3", "mean": 2.1, "tensor": [[2.82, -0.34, -0.3], [-0.14, 1.19, -0.59], [-0.38, -0.77, 2.3]]}, {"site": "O1", "mean": -1.66, "tensor": [[-2.26, 0, 0], [0, -1.25, 0.48], [0, 0.51, -1.46]]}, {"site": "O2", "mean": -1.56, "tensor": [[-2.38, 0.28, 0.07], [0.29, -0.84, 0], [0.06, 0.1, -1.47]]}, {"site": "O3", "mean": -1.66, "tensor": [[-1.85, -0.17, -0.57], [-0.18, -0.85, -0.37], [-0.54, -0.5, -2.28]]}, {"site": "O4", "mean": -1.6, "tensor": [[-1.74, -0.14, 0.28], [-0.19, -0.96, 0.52], [0.39, 0.58, -2.09]]}, {"site": "F1", "mean": -1.04, "tensor": [[-0.64, 0, 0], [0, -1.7, -0.49], [0, -0.37, -0.79]]}, {"site": "F2", "mean": -1.03, "tensor": [[-0.68, -0.2, -0.07], [-0.12, -1.69, 0.03], [-0.03, 0, -0.71]]}]}, "ground_state": {"method": "r²SCAN", "program": "dft", "energy_above_hull_meV_per_atom": 2, "magnetic_order": "none"}, "run_times": {"this_property": ["HSE06 single point (32 atoms, 8 k-points): 20 s on 16 vCPUs (AMD EPYC).", "HSE06 DFPT permittivity and Born charges with their ground state (32 atoms, 8 k-points, further k-points of its own for the field's response): 71 s on 16 vCPUs (AMD EPYC).", "Together these used 24 vCPU-minutes."]}}